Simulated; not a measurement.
{"formula": "SrAs2O6", "space_group": "P6_3/mcm", "property": "Seebeck coefficient against doping and temperature", "of": {"carriers": "electrons"}, "method": {"name": "Boltzmann equation at a constant relaxation time, on HSE06's bands with spin–orbit coupling, as our own script fitted them to its levels and r²SCAN's", "program": "The DFT code and BoltzTraP2 26.3.1", "known_error": "In our only tests with gaps over 1 eV in r²SCAN, on three oxides and TiCoSb, whose gaps reach 2.2 eV, it fell short of all 14 measured coefficients, typically by a third. Our checks add no k-points between the lines that a note describes, so a value can occasionally be off by several times what they show, above all where many bands cross near an edge, as in a supercell."}, "notes": ["Each mass is that of one parabolic band with as many electrons and the same conductivity or Seebeck coefficient.", "The values without an axis are for grains of all orientations side by side.", "While one sign of carrier conducts, the coefficient depends on how the relaxation time changes with energy, and not on its length. The second set of values has scattering in proportion to the density of states, which in doped crystals missed measurements by more, nearly always falling short, and sometimes had the wrong sign.", "The highest power factor is sought among the dopings of 10¹⁷ to 10²¹ per cm³ that give the coefficient the carriers' own sign, and leave the Fermi level within 0.5 eV of the gap.", "Doping only moves the Fermi level in the static crystal's bands, which is crude at 10²¹ per cm³. Phonon drag and polarons are left out, and whether the crystal can be so doped or so heated isn't calculated.", "The remaining notes are on the crystal's structure and ground state.", "The gap in r²SCAN is typically 20 to 30% too narrow, by our tests."], "values": {"net_doping_per_cm3": [1e+18, 1e+19, 1e+20, 1e+21], "seebeck_coefficient_microvolt_per_K": {"300 K": [-397, -207, -66, null], "600 K": [-488, -293, -121, null], "900 K": [-542, -346, -163, null]}, "seebeck_coefficient_with_scattering_by_density_of_states_microvolt_per_K": {"300 K": [-350, -165, -40, null], "600 K": [-438, -244, -81, null], "900 K": [-489, -293, -115, null]}, "seebeck_coefficient_by_axis_microvolt_per_K": {"a": {"300 K": [-397, -207, -66, null], "600 K": [-488, -293, -121, null], "900 K": [-543, -346, -164, null]}, "c": {"300 K": [-397, null, -65, null], "600 K": [-487, -292, -120, null], "900 K": [-541, -344, -161, null]}}, "conductivity_over_relaxation_time_1e18_per_ohm_m_s": {"300 K": [0.059, 0.58, 5.4, null], "600 K": [0.056, 0.56, 5.3, null], "900 K": [0.053, 0.53, 5.1, null]}, "conductivity_over_relaxation_time_by_axis_1e18_per_ohm_m_s": {"a": {"300 K": [0.064, 0.64, 6.0, null], "600 K": [0.061, 0.61, 5.8, null], "900 K": [0.059, 0.58, 5.6, null]}, "c": {"300 K": [0.047, null, 4.4, null], "600 K": [0.045, 0.45, 4.2, null], "900 K": [0.043, 0.43, 4.1, null]}}, "fermi_level_above_the_conduction_band_bottom_eV": {"300 K": [-0.05, 0.02, 0.16, null], "600 K": [-0.16, -0.04, 0.14, null], "900 K": [-0.3, -0.11, 0.11, null]}, "conductivity_mass_in_electron_masses": {"300 K": [0.48, 0.48, 0.52, null], "600 K": [0.5, 0.51, 0.53, null], "900 K": [0.53, 0.53, 0.55, null]}, "seebeck_mass_in_electron_masses": {"300 K": [0.47, 0.47, 0.49, null], "600 K": [0.48, 0.48, 0.49, null], "900 K": [0.49, 0.49, 0.5, null]}, "highest_power_factor_over_relaxation_time_1e10_W_per_m_K2_s": {"300 K": 2.8, "600 K": 7.8, "900 K": 14}, "doping_at_that_power_factor_per_cm3": {"300 K": 3e+19, "600 K": 8e+19, "900 K": 1e+20}, "seebeck_coefficient_at_that_power_factor_microvolt_per_K": {"300 K": -130, "600 K": -135, "900 K": -140}, "gap_of_these_bands_eV": 5.57}, "structure": {"cell": {"a": 4.868, "c": 10.926}, "sites": [["Sr", "2a", 0, 0, 0.25], ["As", "4d", "1/3", "2/3", 0], ["O", "12k", 0.3826, 0, 0.0949]], "relaxed_in": "r²SCAN", "starting_structure": "a calculated one from the Materials Project"}, "ground_state": {"method": "r²SCAN", "program": "dft", "energy_above_hull_meV_per_atom": 0, "magnetic_order": "none"}, "notes_on_the_results": {"notes": ["The bands are r²SCAN's, corrected by a fit to HSE06's own levels at 38 k-points. Near the edges the fit misses a point that is left out of it by about 6 meV, on average.", "The bands have a gap of 5.57 eV, against a gap of 4.39 eV in r²SCAN with spin–orbit coupling.", "Within 0.3 eV of their bottom, the conduction bands have minima at Γ (one valley).", "The sums count the calculated bands' states within 1.2 eV of the band edges, with BoltzTraP2's limit on the Fermi function's argument (fd._FD_XMAX) set to 60. For the second set, our script finds the mean squared velocity at each energy in bins of 0.005 meV, on up to eight randomly shifted k-meshes.", "BoltzTraP2 interpolated the bands from 180 k-points that symmetry leaves distinct, and misses further points near the edges by about 2 meV. The crystal's lattice planes lie up to 10.9 Å apart, so each k-point near a band edge was put on a line of 16 across the zone, at right angles to those planes. As a check, the sums were repeated with lines of half as many, and with a Fourier series that is smoother from one line to the next, each time with other random shifts. That changes the given tables of Seebeck coefficients and conductivities by 5% or less, with a coefficient's size taken as at least 86 μV/K and at most 500. Any that it changes by over 5%, or doesn't give, is null, as is an axis's coefficient wherever its conductivity is. So is any mass or power factor that rests on one, or itself changes by over 10%, or whose best doping isn't settled.", "A Seebeck coefficient is also null where the Fermi level would lie over 0.5 eV beyond the gap, which wasn't calculated."]}, "run_times": {"this_property": ["r²SCAN+SOC single point with band energies, 3 runs (18 atoms, 75 k-points): from 13 s (bands at 8 k-points) to 51 s (bands at 84 k-points) on 16 vCPUs (Intel Xeon), summing to 91 s.", "Gaussian-process model of a hybrid's correction to the bands, 3 runs: 1 to 2 s each on 4 vCPUs (AMD EPYC), summing to 4 s.", "HSE06+SOC single point with band energies, 4 runs (18 atoms, 32 k-points, light settings): from 1.7 min (bands at 6 k-points) to 2.2 min (bands at 9 k-points) on 32 vCPUs (Intel Xeon), summing to 7.8 min.", "r²SCAN+SOC single point with band energies, 2 runs (18 atoms, 75 k-points): 2.5 min (bands at 61 k-points) and 2.6 min (bands at 60 k-points) on 16 vCPUs (Intel Xeon).", "BoltzTraP2, band interpolation and Boltzmann transport, 3 runs (18 atoms, 17 bands): from 35 s to 47 s (both of those: 180 irreducible k-points) on 4 vCPUs (AMD EPYC), summing to 2.0 min.", "BoltzTraP2, band interpolation and search for valleys (18 atoms, 17 bands, 65 irreducible k-points): 3 s on 4 vCPUs (AMD EPYC).", "Together these used 6.1 vCPU-hours."]}}